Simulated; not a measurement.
{"formula": "Y3BC3", "space_group": "Cmcm", "property": "optical response and colour of a metal", "method": {"name": "r²SCAN", "program": "dft", "known_error": "In our tests on 21 metals, its reflectance near 633 nm missed the measured one by 4 percentage points in the median, but by 19 to 28 in copper, TiN and AuAl₂, and in an earlier test by 38 in VN."}, "notes": ["The spectrum is that of independent particles, without local fields or spin–orbit coupling. The free electrons' damping isn't calculated, but taken as 0.1 eV. The transitions between bands are smeared by 0.1 eV, and their lifetimes, which would smooth peaks and dips, are left out.", "A reflectance is a flat surface's at normal incidence, and the colour is that of its mirror reflection in daylight. They and ε are means over polarisations. The film is free-standing and has that mean ε, and the sunlight is AM1.5G. The sphere is far smaller than the wavelength, and a value for a range is a mean over photon energy. The dip is the lowest clear local minimum from 390 to 750 nm, and its place is only rough.", "The lowest plasmon is taken as the first energy at which ε₁ rises through zero with an ε₂ under 2, or under 5 if that zero is sharp. The strongest peak of energy loss can lie far higher. Over 8 eV ε₁ often grazes zero, so the plasmon can be many eV wide, and another zero could have counted. Its energy hasn't been tested against measurement."], "structure": {"cell": {"a": 5.138, "b": 5.18, "c": 15.951}, "sites": [["Y", "4c", 0, 0.0878, 0.25], ["Y", "8f", 0, 0.417, 0.6025], ["B", "4a", 0, 0, 0], ["C", "4c", 0, 0.5984, 0.25], ["C", "8f", 0, 0.0943, 0.0859]], "relaxed_in": "r²SCAN", "starting_structure": "a calculated one from the Open Quantum Materials Database"}, "values": {"unscreened_plasma_energy_of_free_electrons_eV": 1.52, "polarisation_of_plasmon_and_onset": "none, as they are those of the mean ε", "lowest_plasmon_eV": 13.61, "interband_onset_eV": null, "reflectance_percent": {"450 nm": 29, "550 nm": 30, "633 nm": 32, "650 nm": 33}, "permittivity_at_633_nm": {"ε1": 5.6, "ε2": 8.3}, "dip_in_reflectance": {"wavelength_nm": 410, "reflectance_percent": 28}, "interband_ε2": {"0.5 eV": 5.5, "0.75 eV": 5.4, "1 eV": 8.8, "1.25 eV": 11, "1.5 eV": 11, "2 eV": 8.0, "3 eV": 6.7, "5 eV": 5.9}, "colour_CIELAB": {"L*": 62, "a*": 1, "b*": 2, "C*": 2}, "sunlight_absorbed_by_an_opaque_piece_percent": 66, "daylight_through_a_10_nm_film_percent": 49, "width_of_hyperbolic_range_eV": 0.0, "absorption_of_a_small_sphere_in_water_um2_per_um3": {"400 to 700 nm": 13, "700 to 1350 nm": 5.5}, "mean_interband_ε2_from_800_to_2500_nm": 8.4}, "ground_state": {"method": "r²SCAN", "program": "dft", "energy_above_hull_meV_per_atom": 0, "magnetic_order": "none"}, "notes_on_the_results": {"notes": ["The mean ε₁ first rises through zero at 0.37 eV, but with an ε₂ of 13 that is too damped to count as a plasmon. The lowest zero that is sharp, or has little loss, is the plasmon at 13.61 eV.", "Up to 8 eV, the mean ε₂ of the transitions between bands has local peaks of 11 at 1.5 eV, 8.3 at 3.9 eV and 7.0 at 6.6 eV. It is already over 1 at 0.3 eV, the lowest energy that is looked at, so no onset is given. A clear window, in which it stays under 1 just above the plasmon, is looked for only where the plasmon lies under 5 eV.", "At 633 nm, by axis, ε is 5.3 + 6.2i along a, 5.7 + 6.7i along b and 5.6 + 12i along c. Depending on the polarisation, it reflects 28% along a, 29% along b and 40% along c, a contrast of 12 points.", "The absorption of a small sphere of it in water has no strong, clear peak between 0.5 and 5 eV, but rises to 52 μm² per μm³ by 5 eV. The sphere's plasmon needs ε₁ near −3.5 and a small ε₂.", "From 4.09 eV to 5.79 eV, ε₁ is negative for one polarisation and positive for another, and that is the widest of several such stretches. But to count as hyperbolic it has to be larger in size than ε₂ in both, and no such range is 0.05 eV wide. Within that stretch it comes nearest at 4.76 eV, where ε is 6.5 + 6.0i along a, 5.3 + 6.5i along b and −3.7 + 6.1i along c."]}, "run_times": {"this_property": ["r²SCAN single point with independent-particle optics (14 atoms, 288 k-points, 145 bands, k·p interpolation between the k-points): 99 s on 4 vCPUs (AMD EPYC)."]}}